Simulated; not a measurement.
{"formula": "Cs(NH3)OH", "space_group": "P2_1/c", "property": "band gap", "method": {"name": "HSE06, without phonons or spin–orbit coupling, but for the values that name the coupling", "program": "dft"}, "notes": ["Coordinates of k are in the reciprocal axes of the conventional cell."], "structure": {"cell": {"a": 4.357, "b": 18.19, "c": 7.945, "beta": 90.07}, "sites": [["Cs", "4e", 0.241, 0.2162, 0.4367], ["Cs", "4e", 0.247, 0.0639, 0.8338], ["O", "4e", 0.2819, 0.0492, 0.2339], ["O", "4e", 0.2728, 0.6962, 0.7447], ["N", "4e", 0.2193, 0.6553, 0.3897], ["N", "4e", 0.245, 0.5707, 0.0065], ["H", "4e", 0.0532, 0.5624, 0.0789], ["H", "4e", 0.1316, 0.0852, 0.197], ["H", "4e", 0.2508, 0.7064, 0.3354], ["H", "4e", 0.2521, 0.6634, 0.5172], ["H", "4e", 0.256, 0.5269, 0.9254], ["H", "4e", 0.2587, 0.6585, 0.8308], ["H", "4e", 0.3876, 0.6205, 0.3462], ["H", "4e", 0.426, 0.5658, 0.0897]], "relaxed_in": "r²SCAN+rVV10", "starting_structure": "a calculated one from the Materials Project"}, "values": {"band_gap_eV": 5.86, "gap_type": "indirect", "valence_top_at": "zone-boundary point k = (0.5, 0, 0)", "conduction_bottom_at": "Γ", "least_direct_gap_eV": 5.89, "least_direct_gap_at": "Γ", "band_gap_with_spin_orbit_eV": 5.86}, "ground_state": {"method": "r²SCAN+rVV10", "program": "dft", "energy_above_hull_meV_per_atom": 0, "band_gap_eV": 4.82, "magnetic_order": "none"}, "notes_on_the_results": {"notes": ["Spin–orbit coupling doesn't change the gap in r²SCAN on this structure, and so is taken not to change HSE06's."], "on_the_method": {"known_error": "In our tests on crystals other than halides to which it gave 4 to 6 eV, HSE06 missed 14 measured band gaps by 0.4 eV on average, nearly always too narrow, and 28 edges of absorption by as much, either way."}}, "run_times": {"this_property": ["HSE06 single point with band energies (56 atoms, 10 k-points, bands at 7 k-points): 56 s on 16 vCPUs (AMD EPYC).", "r²SCAN single point, 2 runs (56 atoms): 12 s (18 k-points) and 22 s (72 k-points) on 16 vCPUs (AMD EPYC).", "r²SCAN single point with band energies, 3 runs (56 atoms, 18 k-points): from 11 s (bands at 27 k-points) to 16 s (bands at 51 k-points) on 16 vCPUs (AMD EPYC), summing to 38 s.", "r²SCAN+SOC single point with band energies (56 atoms, 18 k-points, with a search for the band edges over many further k-points): 40 s on 16 vCPUs (AMD EPYC).", "Together these used 45 vCPU-minutes.", "Of these, the runs added for a study of the band edges with spin–orbit coupling (methods run: r²SCAN, r²SCAN+SOC) used 30 vCPU-minutes.", "A calculation may also rest on runs that weren't added for it."]}}